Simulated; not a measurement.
{"formula": "BaSi2As2", "space_group": "P4_2mc", "property": "electric field gradients and quadrupole couplings", "method": {"name": "r²SCAN+rVV10", "program": "dft", "known_error": "In our tests on 74 crystals, 83 quadrupole couplings of various elements lay typically 10% from the measured ones, and within 25% four times in five, though small ones can be far off."}, "notes": ["The gradients are for atoms at rest. Vzz is the tensor's principal value of largest size. A coupling is the size of eQVzz/h, for the isotope's tabulated quadrupole moment Q (Stone, IAEA, INDC(NDS)-0833, 2021). A site's number counts its element's sites in the structure's order."], "caution": "The crystal's structure or ground state is in some doubt; see the notes after the results.", "structure": {"cell": {"a": 7.672, "c": 8.476}, "sites": [["Ba", "2a", 0, 0, 0], ["Ba", "2c", 0, 0.5, 0.026], ["Si", "4e", 0.163, 0.5, 0.6036], ["Si", "4e", 0.3374, 0.5, 0.3701], ["As", "8f", 0.2339, 0.2526, 0.755]], "relaxed_in": "r²SCAN+rVV10", "starting_structure": "a guess, made by putting other elements into another crystal's structure, and relaxing or resizing it with learned potentials"}, "values": {"sites": {"Ba1": {"Vzz_1e21_V_per_m2": -2.33, "asymmetry": 0.56, "isotope": "137Ba", "quadrupole_coupling_size_MHz": 13.3, "highest_NQR_line_MHz": 6.98}, "Ba2": {"Vzz_1e21_V_per_m2": 2.92, "asymmetry": 0.79, "isotope": "137Ba", "quadrupole_coupling_size_MHz": 16.7, "highest_NQR_line_MHz": 9.15}, "Si1": {"Vzz_1e21_V_per_m2": -1.78, "asymmetry": 0.3}, "Si2": {"Vzz_1e21_V_per_m2": -1.8, "asymmetry": 0.37}, "As": {"Vzz_1e21_V_per_m2": -17.2, "asymmetry": 0.73, "Vzz_axis": "at 86° to its shortest bond (to Si)", "isotope": "75As", "quadrupole_coupling_size_MHz": 129, "highest_NQR_line_MHz": 70.0}}}, "ground_state": {"method": "r²SCAN+rVV10", "program": "dft", "energy_above_hull_meV_per_atom": 1, "magnetic_order": "none"}, "notes_on_the_results": {"notes": ["By Löwdin's projections, As's p orbital along the axis of Vzz holds 1.48 electrons, and the two across it 1.15 each on average. These counts move charge from anions to cations, so they compare only between sites with like neighbours, and to about 0.03 electron. In our tests such counts followed large changes of a gradient, but not always those of about 10%.", "The remaining notes are on the crystal's structure and ground state.", "In r²SCAN+rVV10, a gap as narrow as this crystal's is often half the real one, or less."]}, "run_times": {"this_property": ["r²SCAN+rVV10 single point with electric field gradients (20 atoms, 5×5×5 k-mesh): 14 s on 16 vCPUs (AMD EPYC).", "r²SCAN+rVV10 single point (20 atoms, 5×5×5 k-mesh): 19 s on 16 vCPUs (AMD EPYC).", "Together these used 8.8 vCPU-minutes."]}}